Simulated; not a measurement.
{"series": "Capture at the levels of Al_Hf–Sr_Hf in monoclinic HfO₂", "what_changes": "the charge", "about": "These values are gathered from the members' own records, and the series may have further members that aren't given here. A pair of members is compared in the methods that have both. The methods disagree on it if two put it in opposite orders, each by more than any stated margin, and it's otherwise too close to tell if one is within that margin. Signs are counted likewise. A percentage is null where the mean size is within the margin. Agreement between methods doesn't show that they're right.", "quantities": [{"quantity": "the level above the valence band, in eV", "methods_and_checks": ["DFT, in supercells of 120 to 224 sites, with the screened hybrid HSE06, r²SCAN with 1/ε∞ of exact exchange (DD-r²SCAN), the middle-range hybrid HISS and plain r²SCAN. Each has its own band edges and its own curves, along the line between the two charges' minima. A small v is a vacancy. HSE06's levels passed their lab check, missing 55 measured ones, mostly in Si, Ge and GaN, by 0.13 eV on average (10% of the gap), while HISS's and r²SCAN's failed it. HSE06's differences within a host missed by 0.14 eV, nearly their own mean size, its only three in oxides were about 0.4 eV too shallow, and no gate oxide or silicon nitride was checked."], "members": [{"member": "(+1/0)", "note": "Its own record has further notes.", "HSE06": 0.32, "DD-r²SCAN": 0.78, "HISS": 0.79}, {"member": "(0/-1)", "HSE06": 0.66, "DD-r²SCAN": 1.13, "HISS": 1.16, "r²SCAN": 0.07}, {"member": "(-1/-2)", "note": "-2 is never the stable charge. Its own record has further notes.", "HSE06": 2.06, "DD-r²SCAN": 2.34, "HISS": 2.67, "r²SCAN": 1.05}, {"member": "(-2/-3)", "note": "-2 is never the stable charge.", "HSE06": 1.99, "DD-r²SCAN": 2.46, "HISS": 2.47, "r²SCAN": 1.32}], "agreement": {"margin": 0.03, "all methods": {"on_each_member's_sign": {"agree": 4, "disagree": 0}, "on_each_pair's_order": {"agree": 5}}, "DD-r²SCAN against HSE06": {"on_each_member's_sign": {"agree": 4, "disagree": 0}, "on_each_pair's_order": {"agree": 5}, "mean_absolute_difference_as_percent_of_the_mean_size": 33.4, "mean_absolute_difference_in_changes_between_members_as_percent_of_their_mean_size": 8.9}, "HISS against HSE06": {"on_each_member's_sign": {"agree": 4, "disagree": 0}, "on_each_pair's_order": {"agree": 6, "disagree": 0}, "mean_difference": 0.515, "mean_absolute_difference_as_percent_of_the_mean_size": 41.0, "mean_absolute_difference_in_changes_between_members_as_percent_of_their_mean_size": 6.7}, "r²SCAN against HSE06": {"on_each_member's_sign": {"disagree": 0}, "mean_difference": -0.757, "mean_absolute_difference_as_percent_of_the_mean_size": 48.2, "mean_absolute_difference_in_changes_between_members_as_percent_of_their_mean_size": 30.0}}}, {"quantity": "the mean of the two charges' relaxation energies, in eV", "methods_and_checks": ["DFT, in supercells of 120 to 224 sites, with the screened hybrid HSE06, r²SCAN with 1/ε∞ of exact exchange (DD-r²SCAN), the middle-range hybrid HISS and plain r²SCAN. Each has its own band edges and its own curves, along the line between the two charges' minima. A small v is a vacancy. These missed their lab check: 20 in HSE06, mostly in GaN, were too large by 0.17 eV on average (53% of their mean), as an offset and not a factor, though changes within a host were good to 28%."], "members": [{"member": "(+1/0)", "note": "Its own record has further notes. HSE06's, DD-r²SCAN's and HISS's rest on an extended curve.", "HSE06": 1.16, "DD-r²SCAN": 1.32, "HISS": 1.43}, {"member": "(0/-1)", "note": "HSE06's, DD-r²SCAN's and r²SCAN's rest on an extended curve.", "HSE06": 1.19, "DD-r²SCAN": 1.29, "HISS": 1.37}, {"member": "(-1/-2)", "note": "-2 is never the stable charge. Its own record has further notes. HSE06's, HISS's and r²SCAN's rest on an extended curve. In r²SCAN the relaxation energy of Al_Hf–Sr_Hf(-1) is from a calculated point that the curves leave out, where the carrier has partly spread.", "HSE06": 3.28, "DD-r²SCAN": 3.43, "HISS": 3.8}, {"member": "(-2/-3)", "note": "-2 is never the stable charge. r²SCAN's rests on an extended curve.", "HSE06": 1.52, "DD-r²SCAN": 1.58, "HISS": 1.68, "r²SCAN": 1.29}]}, {"quantity": "the classical barrier to capturing an electron, in eV, where the level is in the gap and the curves give one under 2.5", "methods_and_checks": ["DFT, in supercells of 120 to 224 sites, with the screened hybrid HSE06, r²SCAN with 1/ε∞ of exact exchange (DD-r²SCAN), the middle-range hybrid HISS and plain r²SCAN. Each has its own band edges and its own curves, along the line between the two charges' minima. A small v is a vacancy. These missed their lab check: half of 16 in HSE06 were 0.12 to 2.3 eV where the measured activation energy is under 0.09, so a high one doesn't show that the real capture is slow."], "members": [{"member": "(+1/0)", "note": "Its own record has further notes. HSE06's is over 2.5."}, {"member": "(0/-1)", "note": "HSE06's rests on an extended curve."}, {"member": "(-1/-2)", "note": "-2 is never the stable charge. Its own record has further notes. HSE06's and HISS's rest on an extended curve.", "HSE06": 0.01, "DD-r²SCAN": 0.0, "HISS": 0.02}, {"member": "(-2/-3)", "note": "-2 is never the stable charge."}]}, {"quantity": "the classical barrier to capturing a hole, in eV, where the level is in the gap and the curves give one under 2.5", "methods_and_checks": ["DFT, in supercells of 120 to 224 sites, with the screened hybrid HSE06, r²SCAN with 1/ε∞ of exact exchange (DD-r²SCAN), the middle-range hybrid HISS and plain r²SCAN. Each has its own band edges and its own curves, along the line between the two charges' minima. A small v is a vacancy. These missed their lab check: half of 16 in HSE06 were 0.12 to 2.3 eV where the measured activation energy is under 0.09, so a high one doesn't show that the real capture is slow."], "members": [{"member": "(+1/0)", "note": "Its own record has further notes. HSE06's, DD-r²SCAN's and HISS's rest on an extended curve.", "DD-r²SCAN": 0.05, "HISS": 0.07}, {"member": "(0/-1)", "note": "HSE06's, DD-r²SCAN's, HISS's and r²SCAN's rest on an extended curve.", "HSE06": 0.04, "DD-r²SCAN": 0.0, "HISS": 0.01}, {"member": "(-1/-2)", "note": "-2 is never the stable charge. Its own record has further notes.", "HSE06": 0.05, "DD-r²SCAN": 0.02, "HISS": 0.03}, {"member": "(-2/-3)", "note": "-2 is never the stable charge. HSE06's, DD-r²SCAN's, HISS's and r²SCAN's rest on an extended curve.", "r²SCAN": 0.02}]}]}